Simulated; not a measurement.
{"formula": "Y6Zn23", "space_group": "Fm-3m", "property": "shifts of the vibrations at Γ with pressure", "method": {"name": "harmonic modes at Γ, from force constants by perturbation theory in r²SCAN, in cells with 2% less and more volume, with the shape and atoms relaxed", "program": "The DFT code, with our own scripts for the modes and their slopes", "known_error": "In our only test on a metal, Sb, the slope was nearly twice the measured one, while in 14 insulators without moments, half of 62 measured slopes, all under 10 cm⁻¹ per GPa, were met within 0.4."}, "notes": ["A Grüneisen parameter is −d ln ν/d ln V, and a slope is that times the frequency over the bulk modulus, both at zero pressure and 0 K.", "In our tests, two codes' Grüneisen parameters differed by up to 0.15 for lines above 170 cm⁻¹, and mostly by up to 0.4 for those from 90 to 150, and none under 90 was compared. For a line near 90 cm⁻¹ that pressure softens fast, they were −5.9 and −4.4.", "In our tests on 20 non-magnetic metals in r²SCAN, 1.5 times the k-points along each axis changed the highest line's Grüneisen parameter by 3% or less in 18, and by 10 and 14% in the other two.", "The k-points can move a metal's low modes far: in our tests a denser mesh raised one by half in one metal, and made a large imaginary one real in another."], "caution": "Some of these results are doubtful; see the notes after them.", "structure": {"cell": {"a": 12.565}, "sites": [["Y", "24e", 0.2915, 0, 0], ["Zn", "4a", 0, 0, 0], ["Zn", "24d", 0, 0.25, 0.25], ["Zn", "32f", 0.1239, 0.1239, 0.1239], ["Zn", "32f", 0.3277, 0.3277, 0.3277]], "relaxed_in": "r²SCAN", "starting_structure": "a calculated one from the Materials Project"}, "values": {"highest_mode_slope_cm-1_per_GPa": 4.9, "highest_mode_gruneisen_parameter": 1.8, "least_gruneisen_parameter_of_modes_from_50_cm-1": 1.4, "modes": [{"frequency_cm-1": 61, "symmetry": "Eg", "allowed_in": "Raman", "gruneisen_parameter": 1.7, "slope_cm-1_per_GPa": 1.2, "kinetic_energy_and_motion": "Y 60%, Zn 40%"}, {"frequency_cm-1": 65, "symmetry": "T1u", "allowed_in": "infrared", "gruneisen_parameter": 2.3, "slope_cm-1_per_GPa": 1.8, "kinetic_energy_and_motion": "Zn 91%"}, {"frequency_cm-1": 89, "symmetry": "T2u", "allowed_in": "neither Raman nor infrared", "gruneisen_parameter": 1.5, "slope_cm-1_per_GPa": 1.6, "kinetic_energy_and_motion": "Zn 99%"}, {"frequency_cm-1": 97, "symmetry": "T2g", "allowed_in": "Raman", "gruneisen_parameter": 2.1, "slope_cm-1_per_GPa": 2.5, "kinetic_energy_and_motion": "Zn 84%, Y 16%"}, {"frequency_cm-1": 107, "symmetry": "T2u", "allowed_in": "neither Raman nor infrared", "gruneisen_parameter": 1.4, "slope_cm-1_per_GPa": 1.8, "kinetic_energy_and_motion": "Zn 98%"}, {"frequency_cm-1": 108, "symmetry": "T1u", "allowed_in": "infrared", "gruneisen_parameter": 1.6, "slope_cm-1_per_GPa": 2.1, "kinetic_energy_and_motion": "Zn 80%, Y 20%"}, {"frequency_cm-1": 108, "symmetry": "Eu", "allowed_in": "neither Raman nor infrared", "gruneisen_parameter": 1.5, "slope_cm-1_per_GPa": 1.9, "kinetic_energy_and_motion": "Zn 100%"}, {"frequency_cm-1": 113, "symmetry": "T2g", "allowed_in": "Raman", "gruneisen_parameter": 2.0, "slope_cm-1_per_GPa": 2.7, "kinetic_energy_and_motion": "Zn 94%"}, {"frequency_cm-1": 114, "symmetry": "T1g", "allowed_in": "neither Raman nor infrared", "gruneisen_parameter": 1.5, "slope_cm-1_per_GPa": 2.0, "kinetic_energy_and_motion": "Zn 72%, Y 28%"}, {"frequency_cm-1": 116, "symmetry": "A1g", "allowed_in": "Raman", "gruneisen_parameter": 2.5, "slope_cm-1_per_GPa": 3.5, "kinetic_energy_and_motion": "Zn 64%, Y 36%"}, {"frequency_cm-1": 119, "symmetry": "T1u", "allowed_in": "infrared", "gruneisen_parameter": 1.6, "slope_cm-1_per_GPa": 2.3, "kinetic_energy_and_motion": "Zn 86%"}, {"frequency_cm-1": 120, "symmetry": "A2u", "allowed_in": "neither Raman nor infrared", "gruneisen_parameter": 2.5, "slope_cm-1_per_GPa": 3.5, "kinetic_energy_and_motion": "Zn 100%"}, {"frequency_cm-1": 124, "symmetry": "T2u", "allowed_in": "neither Raman nor infrared", "gruneisen_parameter": 1.7, "slope_cm-1_per_GPa": 2.5, "kinetic_energy_and_motion": "Y 58%, Zn 42%"}, {"frequency_cm-1": 127, "symmetry": "T1u", "allowed_in": "infrared", "gruneisen_parameter": 1.8, "slope_cm-1_per_GPa": 2.8, "kinetic_energy_and_motion": "Zn 77%, Y 23%"}, {"frequency_cm-1": 127, "symmetry": "Eu", "allowed_in": "neither Raman nor infrared", "gruneisen_parameter": 1.6, "slope_cm-1_per_GPa": 2.4, "kinetic_energy_and_motion": "Zn 100%"}, {"frequency_cm-1": 131, "symmetry": "T2g", "allowed_in": "Raman", "gruneisen_parameter": 1.8, "slope_cm-1_per_GPa": 2.8, "kinetic_energy_and_motion": "Zn 93%"}, {"frequency_cm-1": 137, "symmetry": "T1g", "allowed_in": "neither Raman nor infrared", "gruneisen_parameter": 1.5, "slope_cm-1_per_GPa": 2.5, "kinetic_energy_and_motion": "Zn 74%, Y 26%"}, {"frequency_cm-1": 138, "symmetry": "T1u", "allowed_in": "infrared", "gruneisen_parameter": 2.1, "slope_cm-1_per_GPa": 3.5, "kinetic_energy_and_motion": "Zn 88%"}, {"frequency_cm-1": 146, "symmetry": "A1g", "allowed_in": "Raman", "gruneisen_parameter": 2.1, "slope_cm-1_per_GPa": 3.6, "kinetic_energy_and_motion": "Y 58%, Zn 42%"}, {"frequency_cm-1": 152, "symmetry": "T1u", "allowed_in": "infrared", "gruneisen_parameter": 2.5, "slope_cm-1_per_GPa": 4.5, "kinetic_energy_and_motion": "Zn 86%"}, {"frequency_cm-1": 152, "symmetry": "Eg", "allowed_in": "Raman", "gruneisen_parameter": 1.6, "slope_cm-1_per_GPa": 2.9, "kinetic_energy_and_motion": "Zn 63%, Y 37%"}, {"frequency_cm-1": 161, "symmetry": "A2u", "allowed_in": "neither Raman nor infrared", "gruneisen_parameter": 2.1, "slope_cm-1_per_GPa": 4.0, "kinetic_energy_and_motion": "Zn 100%"}, {"frequency_cm-1": 162, "symmetry": "T1u", "allowed_in": "infrared", "gruneisen_parameter": 1.9, "slope_cm-1_per_GPa": 3.6, "kinetic_energy_and_motion": "Zn 72%, Y 28%"}, {"frequency_cm-1": 167, "symmetry": "T2g", "allowed_in": "Raman", "gruneisen_parameter": 1.8, "slope_cm-1_per_GPa": 3.5, "kinetic_energy_and_motion": "Y 56%, Zn 44%"}, {"frequency_cm-1": 168, "symmetry": "T2u", "allowed_in": "neither Raman nor infrared", "gruneisen_parameter": 1.7, "slope_cm-1_per_GPa": 3.3, "kinetic_energy_and_motion": "Zn 86%"}, {"frequency_cm-1": 168, "symmetry": "T1g", "allowed_in": "neither Raman nor infrared", "gruneisen_parameter": 1.7, "slope_cm-1_per_GPa": 3.4, "kinetic_energy_and_motion": "Zn 54%, Y 46%"}, {"frequency_cm-1": 171, "symmetry": "T1u", "allowed_in": "infrared", "gruneisen_parameter": 1.95, "slope_cm-1_per_GPa": 4.0, "kinetic_energy_and_motion": "Y 55%, Zn 45%"}, {"frequency_cm-1": 173, "symmetry": "A1g", "allowed_in": "Raman", "gruneisen_parameter": 1.83, "slope_cm-1_per_GPa": 3.8, "kinetic_energy_and_motion": "Zn 94%"}, {"frequency_cm-1": 181, "symmetry": "Eg", "allowed_in": "Raman", "gruneisen_parameter": 1.6, "slope_cm-1_per_GPa": 3.4, "kinetic_energy_and_motion": "Zn 98%"}, {"frequency_cm-1": 184, "symmetry": "T2g", "allowed_in": "Raman", "gruneisen_parameter": 1.72, "slope_cm-1_per_GPa": 3.8, "kinetic_energy_and_motion": "Zn 85%, Y 15%"}, {"frequency_cm-1": 191, "symmetry": "A2u", "allowed_in": "neither Raman nor infrared", "gruneisen_parameter": 1.85, "slope_cm-1_per_GPa": 4.2, "kinetic_energy_and_motion": "Zn 100%"}, {"frequency_cm-1": 198, "symmetry": "T2u", "allowed_in": "neither Raman nor infrared", "gruneisen_parameter": 1.8, "slope_cm-1_per_GPa": 4.2, "kinetic_energy_and_motion": "Zn 75%, Y 25%"}, {"frequency_cm-1": 224, "symmetry": "T1u", "allowed_in": "infrared", "gruneisen_parameter": 1.84, "slope_cm-1_per_GPa": 4.9, "kinetic_energy_and_motion": "Zn 100%"}, {"frequency_cm-1": 229, "symmetry": "Eu", "allowed_in": "neither Raman nor infrared", "gruneisen_parameter": 1.8, "slope_cm-1_per_GPa": 4.9, "kinetic_energy_and_motion": "Zn 100%"}], "bulk_modulus_GPa": 84}, "ground_state": {"method": "r²SCAN", "program": "dft", "energy_above_hull_meV_per_atom": 19, "magnetic_order": "none"}, "notes_on_the_results": {"notes": ["If it's really a metal, free electrons largely hide the infrared lines.", "A separate calculation of its harmonic spectrum, by frozen waves, found no imaginary mode at its own wavevectors."]}, "run_times": {"this_property": ["r²SCAN relaxation in a fixed cell, 3 runs (29 atoms, 6×6×6 k-mesh): from 26 s (3 steps) to 34 s (4 steps) on 16 vCPUs (AMD EPYC), summing to 93 s.", "r²SCAN DFPT Γ-point phonons with their ground state, 3 runs (29 atoms, 6×6×6 k-mesh): 93 min to 1.9 h each on 16 vCPUs (AMD EPYC), summing to 5.2 h.", "Together these used 83 vCPU-hours."]}}